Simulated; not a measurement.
{"formula": "Y3ScO6", "space_group": "Cmc2_1", "property": "point defect", "of": {"defect": "F on O's site", "site": ["O", "8b", 0.1608, 0.0147, 0.2743]}, "method": {"name": "r²SCAN supercell at one k-point, searched from several starting structures in PBEsol, corrected for its size, and set against HSE06's band edges", "program": "VASP 6.6.1, with our DFT code for the band edges and the permittivity, and pydefect 0.10.1 for the correction"}, "notes": ["The remaining notes are on the crystal's structure and ground state.", "The gap in r²SCAN is typically 20 to 30% too narrow, by our tests."], "caution": "Some of these results are doubtful; see the notes after them.", "values": {"host_band_gap_eV": 5.39, "stable_charges": [1, 0], "further_charges_may_be_stable": true, "transition_levels": [{"charges": "+1/0", "above_valence_band_eV": null, "below_conduction_band_eV": null}], "formation_energy_with_fermi_level_at_valence_band_top_eV": {"+1": -4.35, "0": null}, "formation_energy_with_fermi_level_in_mid_gap_eV": -1.65, "growth_for_these_energies": {"favours_the_defect": "most", "chemical_potentials_from_elements_at_0_K_eV": {"F": -6.16, "O": -6.43}, "in_equilibrium_with": ["the phases into which the crystal would decompose, in its place", "elemental Sc", "solid Sc₂O₃ from the Materials Project", "solid Y₂O₃ from the Materials Project", "solid YOF from the Materials Project"]}, "unpaired_electrons": {"+1": 0, "0": 1}}, "structure": {"cell": {"a": 8.909, "b": 10.938, "c": 5.533}, "sites": [["Y", "4a", 0, 0.1028, 0], ["Y", "8b", 0.1998, 0.3874, 0.053], ["Sc", "4a", 0, 0.3388, 0.57], ["O", "4a", 0, 0.2775, 0.2254], ["O", "4a", 0, 0.4825, 0.8346], ["O", "8b", 0.1557, 0.2477, 0.7494], ["O", "8b", 0.1608, 0.0147, 0.2743]], "relaxed_in": "r²SCAN", "starting_structure": "a calculated one from the Alexandria database"}, "ground_state": {"method": "r²SCAN", "program": "our DFT code", "energy_above_hull_meV_per_atom": 66, "magnetic_order": "none"}, "notes_on_the_results": {"notes": ["Charges from +1 to −1 were calculated, in a supercell of 80 atoms whose images lie 10.5 Å apart. There, at one mean-value k-point, away from Γ, VASP relaxed twelve defect structures with PBEsol, and then, with r²SCAN, the best at each charge that the defect held. A relaxation stops, often at its first step in the second functional, once it is predicted to gain under 4 meV more in the first or 8 meV in the second, and that gain is counted. One that runs out of steps may have up to 50 meV left. The size correction (after Kumagai and Oba) uses a static permittivity of 14.4 to 17.9 by axis. Of three sites it is on the one that is lowest at a charge of +1, by 0.19 and 0.46 eV in PBEsol. Its other charges were started only there, and on another site its levels may differ. Of the four sites that O has, only three were calculated.", "Aligned by the mean electrostatic potential, HSE06's valence-band top lies 0.73 eV below r²SCAN's, and its conduction-band bottom 0.36 eV above r²SCAN's, whose gap is 4.30 eV with the supercell's settings. Unless it is said below, a deep level stays put while those edges move, so its depth changes by that edge's shift.", "It isn't known whether the defect can turn negative.", "At a charge of +1, it has 4 Y at 2.35 to 2.43 Å and 4 O at 2.73 to 2.84 Å, where O had 4 Y at 2.23 to 2.30 Å and 4 O at 2.79 to 2.87 Å. At a charge of 0 the defect has the localised electron. 45% of its orbital is on one Sc, with 11% on one Y nearby. The Sc's 5 bonds to O, of 1.98 to 2.33 Å, lengthen by between 0.00 and 0.09 Å.", "These energies put the crystal 61 meV per atom above its competing phases of other formulas, so it is taken as level with them, which narrows the chemical potentials' range or fixes them.", "The following capture's numbers are only for information, and aren't settled, since the energy of one of its two charges isn't. At a charge of 0 the defect can capture a hole from the valence-band top, which frees 4.72 eV. The atoms then move, by 1.7 amu^½ Å in mass-weighted distance, and give 0.71 eV to phonons, so the emission peaks at 4.01 eV. Of that relaxation, 0.32 eV is the correction for the cell's size, mostly for the ions' polarisation beyond it. The motion and its forces are only those within the cell. By the forces that set off that motion, the phonons' mean energy is 64 meV, and so the Huang–Rhys factor is 11. That makes the band 0.50 eV wide at half its height in the cold, and 0.55 eV at 300 K. The two states' parabolas cross 5.6 eV up, which is the classical barrier to capture without light. Any error in HSE06's gap passes into these energies.", "At a charge of −1 the extra electrons spread widely from each of the search's usual starting structures that settled in PBEsol, whose conduction band lies too low. So four distorted starting structures were relaxed again at a k-point where that band lies 0.10 eV higher. None gave a settled structure with those electrons localised in the gap. A DX centre isn't ruled out.", "At a charge of 0 the electron is loosely trapped. In our tests such ones came out up to 1.1 eV deeper than in HSE06, so that charge's energy and levels aren't settled.", "These numbers aren't settled, and are only for information. With the Fermi level at the valence-band top, the formation energy came out at 0.37 eV at a charge of 0. A localised carrier's energy is from an orbital of the distorted cell without it, and moves with its band edge from r²SCAN to HSE06. Counted from the valence-band top, the runs put the level (+1/0) at 4.72 eV.", "F₂ and O₂ are taken as no richer than at 1000 K and 1 bar, and all else is at 0 K. With the Fermi level less than 4.35 eV above the valence-band top its energy is below zero, so it would form until it had pushed the Fermi level back. No growth is in equilibrium with so unstable a crystal. Its own atoms' chemical potentials are on average 0.06 eV higher than those that are used, and one element's may be many times that, which would shift the formation energies, but not the levels.", "Only the nearest neighbours are listed, so longer bonds may be left out. HSE06 often makes so wide a gap too narrow, by a few tenths of an eV or, in the widest, by over 2 eV, so levels may lie further from one edge or both than is given, and one just inside the true gap may be missed. The edges' error also passes into the formation energies of charged states, and of those with a shallow or localised carrier.", "The remaining notes are on the crystal's structure and ground state.", "The crystal lies 66 meV per atom above another structure of this formula, one built by analogy with a form of Ho₃ScO₆, in space group R-3."], "on_the_method": {"known_error": "Twenty donors' levels were 0.15 eV from measured ones on average, but the seven deeper than 0.1 eV were 0.4 off and the worst 1.4; formation energies were 0.5 eV off for Schottky and Frenkel pairs, nearly all in halides, and a like calculation of neutral oxygen vacancies was 0.8 eV off."}}, "run_times": {"this_property": ["Our DFT code, r²SCAN single point (20 atoms, 36 k-points): 12 s on 4 vCPUs (AMD EPYC).", "Our DFT code, HSE06 single point with band energies (20 atoms, 36 k-points, bands at 3 k-points): 87 s on 16 vCPUs (AMD EPYC).", "Our DFT code, r²SCAN single point with band energies (20 atoms, 64 k-points, bands at 4 k-points): 14 s on 4 vCPUs (AMD EPYC).", "Our DFT code, r²SCAN DFPT Γ-point phonons, permittivity and Born charges with their ground state (20 atoms, 36 k-points, further k-points of its own for the field's response): 52 s on 16 vCPUs (AMD EPYC).", "pydefect, finite-size charge corrections, 18 runs: 2 to 5 s each on 4 vCPUs, summing to 51 s.", "Its runs, timed or not, include those on the perfect crystal, and any on an element, but not those behind its hull of competing phases."]}}